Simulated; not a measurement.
{"material": "amorphous Ta₅₄Zn₃₀Si₁₆ oxide", "family": "optical oxide films and glasses", "design": {"base": "Ta", "second": "Zn", "second_percent": 30, "third": "Si", "third_percent": 16, "fourth": null, "fourth_percent": 0}, "nominal_atomic_percent": {"O": 66.33, "Si": 5.39, "Ta": 18.18, "Zn": 10.1}, "method": "One cell of this glass, which learned potentials quenched from the melt and DFT then relaxed. One cell's values scatter about the glass's. Springs kept the hot anions from pairing. So fast a quench leaves more disorder than a real glass has, and the composition may really crystallise or unmix. VASP then calculated the cells in r²SCAN+rVV10 at one k-point, without spin. A cell counts as relaxed if no force is over 0.15 eV/Å. A learned potential proposes how the ions follow a strain or a field, and directions in which it slides are pinned. That can leave one cell's modulus a fifth too high. The moduli are Voigt's averages, an upper bound. Neighbours are counted within 1.32 times the cation's usual distance to its three nearest anions, and their means are over the cations. The mean bond length averages each kind of bond's median. The formation energy is from the elements' crystals and molecules, whose runs had their own cutoff and k-meshes, with no correction. The electrons' responses are plain r²SCAN's. The spectrum is of independent electrons on a finer mesh, with the empty bands raised by HSE06's shift. Tauc's line is fitted where α is 30,000 to 200,000 per cm, and no gap is given where it ends well below the cells' lowest transitions. The index is at 633 nm, from ε∞ in a finite field, with that spectrum's dispersion.", "check_against_measurements": {"summary": "Against measurements on dense films and bulk glasses of oxides and oxynitrides, this method's mean error, and its root-mean-square error in a change, were: density 1% low and 5% (45 cases); Young's modulus 18% low and 21% (29 cases); index 1% high and 3% (34 cases); dielectric constant κ 3% low and 37% (76 cases); Tauc gap 13% low and 23% (31 cases, and 1 with no value). Over amorphous materials of all sorts, they were 1% high and 2% for 50 bond lengths, and 1% high and 13% for 53 coordination numbers. No formation energy or thermal conductivity was compared.", "properties": {"density": {"bar": "met", "least_change_taken_as_resolved": "12%"}, "Young's modulus": {"bar": "missed, with an error in a change of 21% (23% among films), against a bar of 11% and 64% for predicting no change", "least_change_taken_as_resolved": "26%"}, "refractive index": {"bar": "missed, with an error in a change of 4.1% among films, against a bar of 3.5% and 19% for predicting no change", "least_change_taken_as_resolved": "7%"}, "dielectric constant κ": {"bar": "missed, with an error in a change of 37% (45% among films), against a bar of 15% and 90% for predicting no change", "least_change_taken_as_resolved": "57%"}, "Tauc gap": {"bar": "missed, with an error in a change of 23%, against a bar of 9% and 39% for predicting no change", "least_change_taken_as_resolved": "26%"}, "mean bond length": {"bar": "missed, with an error in a change of 2.7% among films, against a bar of 2% and 22% for predicting no change", "least_change_taken_as_resolved": "4%"}, "mean coordination number": {"bar": "missed, with an error in a change of 13% (15% among films), against a bar of 10% and 69% for predicting no change", "least_change_taken_as_resolved": "17%"}}}, "atoms_in_the_cell": {"O": 67, "Si": 6, "Ta": 18, "Zn": 10}, "density_g_per_cm3": 6.437, "youngs_modulus_gpa": 83.324, "mean_coordination": 4.941, "mean_bond_length_angstrom": 1.925, "formation_energy_ev_per_atom": -2.731, "static_dielectric_constant": 13.351, "refractive_index": 1.972, "tauc_gap_ev": 4.866, "bulk_modulus_gpa": 66.934, "shear_modulus_gpa": 32.233, "electronic_dielectric_constant": 3.757, "hse06_gap_between_levels_at_gamma_ev": 4.814, "failures": [], "structure_from_the_learned_potential": {"cubic_cell_side_angstrom": 11.04, "positions_angstrom": {"O": [[7.898, 4.057, 10.489], [10.072, 4.573, 8.614], [9.775, 3.292, 4.749], [3.655, 2.243, 3.109], [1.86, 7.594, 2.815], [4.274, 1.688, 11.034], [8.663, 7.022, 11.029], [1.661, 1.178, 0.765], [8.888, 9.26, 8.968], [0.635, 1.788, 6.614], [8.389, 5.493, 4.981], [1.428, 3.768, 4.462], [8.236, 4.734, 2.602], [3.685, 10.759, 1.858], [0.72, 4.778, 6.695], [6.412, 10.04, 1.831], [8.004, 10.649, 3.735], [10.948, 5.577, 2.179], [4.148, 7.925, 0.602], [4.017, 5.202, 10.664], [2.678, 8.009, 9.395], [10.432, 6.969, 7.393], [10.567, 2.957, 10.935], [8.056, 7.873, 6.312], [1.318, 5.852, 8.93], [10.17, 0.622, 4.586], [1.651, 6.671, 0.437], [5.907, 9.804, 5.221], [6.814, 4.019, 6.019], [11.018, 10.114, 10.919], [5.729, 7.095, 9.609], [6.501, 0.346, 7.738], [1.224, 10.256, 2.842], [7.784, 1.695, 5.397], [0.6, 2.103, 2.789], [0.028, 7.846, 9.843], [2.449, 3.227, 9.453], [4.876, 9.062, 7.812], [6.432, 6.097, 1.046], [8.743, 9.734, 1.028], [5.076, 10.064, 10.316], [5.112, 3.719, 1.381], [4.908, 8.279, 3.182], [8.79, 10.462, 6.416], [7.089, 0.9, 0.198], [9.865, 0.842, 1.316], [0.302, 9.834, 7.271], [3.062, 8.651, 5.015], [6.011, 3.473, 3.787], [7.764, 7.785, 3.21], [2.556, 6.05, 5.326], [9.591, 1.178, 9.476], [10.572, 7.982, 1.595], [5.398, 3.105, 8.282], [3.207, 11.023, 7.062], [5.425, 6.699, 5.589], [5.073, 1.442, 5.992], [10.562, 8.558, 5.041], [3.182, 3.698, 6.269], [2.016, 0.986, 4.589], [2.156, 3.809, 1.232], [4.036, 5.909, 2.911], [5.876, 1.307, 2.326], [8.221, 2.209, 2.754], [7.497, 5.749, 7.996], [1.259, 0.728, 9.178], [8.116, 2.525, 8.08]], "Si": [[1.434, 7.115, 9.932], [1.959, 4.616, 5.693], [5.161, 2.712, 2.682], [8.659, 0.366, 5.082], [0.086, 5.596, 7.91], [0.751, 6.9, 1.796]], "Ta": [[4.529, 8.408, 9.58], [4.637, 6.171, 1.134], [6.539, 2.438, 7.026], [0.245, 2.215, 4.693], [2.17, 0.865, 2.608], [3.917, 7.081, 4.512], [3.366, 3.436, 11.026], [7.956, 3.699, 4.195], [6.596, 9.119, 3.453], [9.216, 3.195, 9.532], [5.125, 10.595, 6.706], [8.037, 0.585, 1.828], [5.253, 0.28, 0.665], [0.07, 0.923, 10.772], [7.208, 6.16, 6.262], [9.525, 8.664, 10.65], [1.384, 0.282, 7.422], [9.79, 8.635, 6.675]], "Zn": [[1.266, 8.835, 4.343], [3.515, 2.155, 5.124], [8.374, 0.031, 8.388], [8.871, 6.554, 2.077], [10.58, 9.925, 1.972], [3.59, 3.443, 8.053], [0.279, 3.769, 1.648], [7.401, 6.117, 9.888], [3.221, 8.881, 2.074], [7.094, 4.201, 1.179]]}}, "structure_relaxed_by_dft": {"cubic_cell_side_angstrom": 10.994, "positions_angstrom": {"O": [[7.998, 4.176, 10.489], [9.901, 4.533, 8.278], [9.772, 3.225, 4.801], [3.701, 2.135, 3.045], [1.98, 7.512, 2.817], [4.339, 1.691, 10.813], [8.64, 7.159, 0.229], [1.848, 1.484, 0.652], [8.572, 9.631, 9.655], [0.604, 1.674, 6.542], [8.424, 5.42, 5.019], [1.416, 3.701, 4.355], [8.121, 4.674, 2.658], [3.674, 10.711, 1.698], [0.833, 4.734, 6.642], [6.369, 9.971, 1.697], [7.798, 10.699, 3.728], [10.866, 5.613, 2.258], [4.062, 7.718, 0.516], [3.957, 4.954, 10.476], [2.549, 7.938, 9.279], [10.461, 6.96, 7.117], [10.681, 3.215, 10.806], [8.081, 7.801, 6.203], [1.051, 5.85, 8.955], [10.097, 0.529, 4.369], [1.524, 6.68, 0.412], [5.913, 9.647, 5.169], [6.86, 3.961, 6.127], [0.038, 10.278, 0.148], [5.624, 6.93, 9.477], [6.386, 0.247, 7.736], [1.317, 10.187, 2.811], [7.825, 1.693, 5.514], [0.553, 2.009, 2.686], [10.918, 8.04, 9.817], [2.186, 3.169, 9.402], [4.766, 8.908, 7.714], [6.344, 6.036, 0.905], [8.924, 9.912, 1.588], [4.99, 9.919, 10.181], [5.085, 3.723, 1.387], [4.861, 8.276, 3.125], [8.805, 10.284, 6.225], [7.074, 0.777, 10.963], [9.521, 1.26, 0.853], [0.317, 9.657, 7.102], [3.202, 8.593, 5.121], [5.981, 3.339, 3.86], [7.748, 7.738, 3.233], [2.567, 6.004, 5.178], [9.891, 1.366, 9.238], [10.633, 8.068, 1.731], [5.182, 3.02, 8.17], [3.169, 10.968, 6.964], [5.455, 6.57, 5.577], [5.115, 1.333, 5.901], [10.573, 8.604, 4.616], [3.201, 3.654, 6.179], [2.035, 0.978, 4.503], [2.242, 4.012, 1.356], [4.148, 5.83, 2.895], [5.955, 1.361, 2.1], [8.244, 2.161, 2.898], [7.552, 5.846, 8.065], [1.365, 0.516, 9.17], [7.846, 2.333, 8.402]], "Si": [[1.257, 7.156, 9.877], [1.998, 4.568, 5.562], [5.183, 2.685, 2.647], [8.595, 0.359, 5.024], [0.034, 5.574, 7.736], [0.774, 6.906, 1.855]], "Ta": [[4.422, 8.244, 9.483], [4.545, 5.926, 1.037], [6.451, 2.328, 7.073], [0.265, 2.142, 4.637], [2.177, 0.85, 2.521], [4.007, 7.014, 4.462], [3.16, 3.265, 10.962], [7.93, 3.631, 4.275], [6.579, 9.099, 3.368], [9.273, 3.267, 9.487], [5.076, 10.436, 6.636], [7.992, 0.67, 1.765], [5.233, 0.223, 0.509], [0.135, 1.059, 10.717], [7.224, 6.084, 6.307], [9.567, 8.817, 10.962], [1.363, 0.182, 7.397], [9.817, 8.602, 6.305]], "Zn": [[1.516, 8.798, 4.334], [3.564, 2.083, 5.091], [7.934, 0.351, 9.123], [8.86, 6.449, 2.181], [10.374, 9.731, 2.865], [3.378, 3.453, 8.031], [0.339, 3.837, 1.644], [7.412, 6.236, 9.985], [3.271, 8.806, 1.936], [7.082, 4.177, 1.15]]}}, "run_times": ["melt and quench on the learned potential PET-MAD-S 1.6 (with VASP's single points, to correct its pressure), 6 runs (98 to 101 atoms): 4,174 to 5,023 s each on 4 vCPUs (Intel Xeon).", "r²SCAN+rVV10 relaxation in VASP, 6 runs (98 to 101 atoms): 575 to 3,801 s each on 16 vCPUs (AMD EPYC, Intel Xeon).", "r²SCAN response to a field in VASP, 4 runs (98 to 101 atoms): 1,401 to 2,098 s each on 16 vCPUs (AMD EPYC, Intel Xeon).", "r²SCAN+rVV10 force constants in VASP, 4 runs (98 to 101 atoms): 1,192 to 1,677 s each on 16 vCPUs (AMD EPYC, Intel Xeon).", "r²SCAN+rVV10 elastic constants in VASP, 6 runs (98 to 101 atoms): 1,836 to 3,522 s each on 16 vCPUs (AMD EPYC, Intel Xeon).", "HSE06 levels in VASP, 4 runs (98 to 101 atoms): 198 to 374 s each on 16 vCPUs (AMD EPYC, Intel Xeon).", "r²SCAN optical spectrum in VASP, 4 runs (98 to 101 atoms): 599 to 915 s each on 16 vCPUs (AMD EPYC, Intel Xeon)."]}